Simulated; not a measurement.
{"formula": "GaHTe", "space_group": "Cm", "property": "orbital make-up of the electronic states", "method": {"name": "r²SCAN+rVV10, with Löwdin's projections of the states", "program": "our DFT code", "known_error": "In our tests on 61 crystals, our DFT code and VASP agreed within 0.05 eV on a centre and 1 point on a share nine times in ten, but another choice of orbitals often changes a share by 10 to 60% of itself, and typically moves a centre by 0.1 eV, or by 0.3 for an early metal's d and 0.7 for a metal's p."}, "notes": ["Our DFT code projects the states on free atoms' orbitals, made orthogonal by Löwdin's method, and our own script averages over energy, so counts and shares are approximate.", "A shell's centre is the mean energy of the middle 80% of its filled states, over all its element's atoms, and its marks are the means around their 10% and 90% points. Its count includes its share of the bonds, so a formally empty shell has one too.", "Energies are from the valence-band top, and states are counted down to −12 eV, or −17 for Ga 4s, Ga 4p, Te 5s and Te 5p. A shell may have gaps between its marks, so its centre is a mean and needn't be a level. Weight in a distant band can pull a mark far out, and the centre too.", "The shares of the highest filled and the lowest empty state are means over any states that are degenerate with them. Those within 0.3 eV can differ, since a flatter band nearby can outweigh that state.", "The rest of the states lies in shells that aren't named, such as most elements' outer s, or in no orbital, as between the atoms.", "These states are calculated without spin–orbit coupling, which would split Te 5p.", "The remaining notes are on the crystal's structure and ground state.", "The gap in r²SCAN+rVV10 is typically 20 to 30% too narrow, by our tests.", "With spin–orbit coupling a gap in r²SCAN+rVV10 is usually too narrow, so it needn't be nearer the real one than the gap without."], "structure": {"cell": {"a": 7.041, "b": 4.064, "c": 10.735, "beta": 90.3}, "sites": [["Ga", "2a", 0, 0, 0], ["Ga", "2a", 0.0017, 0, 0.226], ["H", "2a", 0.0431, 0, 0.6246], ["H", "2a", 0.9435, 0, 0.6008], ["Te", "2a", 0.6658, 0, 0.8827], ["Te", "2a", 0.6693, 0, 0.3432]], "relaxed_in": "r²SCAN+rVV10", "starting_structure": "a calculated one from the Open Quantum Materials Database"}, "values": {"filled_shells": {"Ga 4s": {"electrons_per_atom": 1.2, "centre_eV": -6.38, "lower_mark_eV": -11.0, "upper_mark_eV": -2.9}, "Ga 4p": {"electrons_per_atom": 1.9, "centre_eV": null, "lower_mark_eV": null, "upper_mark_eV": -1.1}, "H 1s": {"electrons_per_atom": 1.0, "centre_eV": -5.68, "lower_mark_eV": -5.9, "upper_mark_eV": -5.4}, "Te 5s": {"electrons_per_atom": 1.7, "centre_eV": -10.84, "lower_mark_eV": -12.0, "upper_mark_eV": -6.0}, "Te 5p": {"electrons_per_atom": 4.2, "centre_eV": -2.36, "lower_mark_eV": -5.6, "upper_mark_eV": -0.8}}, "shares_within_0.3_eV_of_the_valence_band_top_percent": {"Te 5p": 70, "Ga 4p": 21, "Ga 4s": 5, "Te 5s": 1, "the rest": 3}, "shares_within_0.3_eV_of_the_conduction_band_bottom_percent": {"Ga 4s": 43, "Te 5p": 40, "Ga 4p": 5, "Te 5s": 3, "H 1s": 1, "the rest": 8}, "shares_of_the_highest_filled_state_percent": {"Te 5p": 73, "Ga 4p": 18, "Ga 4s": 5, "the rest": 3}, "shares_of_the_lowest_empty_state_percent": {"Ga 4s": 43, "Te 5p": 38, "Ga 4p": 4, "Te 5s": 4, "H 1s": 3, "the rest": 8}}, "ground_state": {"method": "r²SCAN+rVV10", "program": "our DFT code", "energy_above_hull_meV_per_atom": 20, "magnetic_order": "none"}, "notes_on_the_results": {"notes": ["Part of Ga 4p lies far down, among the s bands, which pull its lower mark down to −11.2 eV, and can pull its centre too, which comes out at −3.82 eV, so neither is given as a value.", "The remaining notes are on the crystal's structure and ground state.", "The crystal's relaxation began in space group P1 with 6 atoms in the primitive cell, and ended within 0.03 Å of the higher symmetry of space group Cm."]}, "run_times": {"this_property": ["Our DFT code, r²SCAN+rVV10 single point with density of states (6 atoms, 147 k-points, 1,536-point k-mesh for the density of states): 45 s on 16 vCPUs (Intel Xeon)."]}}